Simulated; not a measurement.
{"formula": "ZnInSnCl5", "space_group": "C2/c", "property": "vacancy", "of": {"defect": "Zn vacancy", "charge": 0}, "method": {"name": "r²SCAN+rVV10 supercell, relaxed in a fixed cell", "program": "dft", "known_error": "In 25 pure metals the vacancy's energy was 0.3 eV from the measured one on average and up to 1.1 eV off, and five vacancies other than O's in compounds with a gap were 0.2 to 1.1 eV too low; no alloy or metallic compound was checked, and of magnetic compounds only two oxides, whose O vacancies were 0.3 and 0.9 eV too high."}, "notes": ["Only the neutral defect was calculated, though in a crystal with a gap a charged one may cost less.", "The values leave out spin–orbit coupling.", "The remaining notes are on the crystal's structure and ground state.", "The gap of a halide in r²SCAN+rVV10 is typically 25 to 35% too narrow, by our tests."], "values": {"formation_energy_with_its_atom_put_in_its_element_eV": null, "element_as": null, "change_of_net_moment_muB": null}, "structure": {"cell": {"a": 8.878, "b": 12.123, "c": 9.565, "beta": 114.18}, "sites": [["Zn", "4e", 0, 0.3166, 0.25], ["In", "4e", 0, 0.6495, 0.25], ["Sn", "4a", 0, 0, 0], ["Cl", "4e", 0, 0.8918, 0.25], ["Cl", "8f", 0.1284, 0.2115, 0.1351], ["Cl", "8f", 0.1749, 0.4215, 0.4473]], "relaxed_in": "r²SCAN+rVV10", "starting_structure": "a calculated one from the Alexandria database"}, "ground_state": {"method": "r²SCAN+rVV10", "program": "dft", "energy_above_hull_meV_per_atom": 75, "magnetic_order": "none"}, "notes_on_the_results": {"notes": ["Its energy isn't settled. Of the 44 atoms over 5.2 Å away, it moves 38 by more than the 0.5 Å that is allowed. The largest such move is In's 2.07 Å, so the supercell may be too small for it, or the crystal unstable. The crystal itself has a lower form, into which the defect lets it relax. With the atom put back, the supercell of 64 atoms relaxes to 10 meV per atom under the crystal, or 0.64 eV in all. There Cl has moved furthest, by 1.61 Å, and to within 0.1 Å the space group is P1. In a supercell of 64 atoms that repeats every 12.1 Å, the calculation gave 0.99 eV for the vacancy, against hcp Zn (space group P6_3/mmc). The vacancy is set against the supercell relaxed without it, which lies 0.64 eV under the undistorted crystal. A lone vacancy's energy in this crystal may be very different, so nothing here counts as a value. A learned potential (PET-OMat) finds the crystal itself ready to distort, as DFT does, so DFT started from the undistorted crystal. There was no general search for other minima, and one may be lower. Four further starting structures for DFT had a new bond between two of the vacancy's anions. One of those gave the lowest form, though those anions moved apart again. Its lead over the other forms may include the crystal's own gain."]}, "run_times": {"this_property": ["The learned potential PET-OMat, relaxations of a supercell with a vacancy (63 atoms, 1 defect position): 80 s on 16 vCPUs (AMD EPYC).", "r²SCAN+rVV10 relaxation in a fixed cell, 7 runs (4 k-points): from 55 s (64 atoms, 17 steps) to 2.7 min (63 atoms, 24 steps) on 16 vCPUs, summing to 12 min.", "r²SCAN+rVV10 single point, 15 runs: from 15 s to 48 s (both of those: 63 atoms, 4 k-points, spin-polarised) on 16 vCPUs, summing to 6.8 min.", "r²SCAN+rVV10 single point (16 atoms, 16 k-points): 9 s on 4 vCPUs (AMD EPYC).", "Together these used 5.4 vCPU-hours.", "Its runs, timed or not, include those on the perfect crystal, but not any shared ones behind its element's energy."]}}